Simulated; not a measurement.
{"series": "CH3CCHCCH* → CH2CCHCCH* + H*, on the clean faces of conductors", "what_changes": "the face", "about": "These values are gathered from the members' own records, and the series may have further members that aren't given here. A pair of members is compared in the methods that have both. The methods disagree on it if two put it in opposite orders, each by more than any stated margin, and it's otherwise too close to tell if one is within that margin. Signs are counted likewise. A percentage is null where the mean size is within the margin. Agreement between methods doesn't show that they're right.", "quantities": [{"quantity": "the reaction's energy, in eV", "methods_and_checks": ["Plane-wave PAW DFT. rev-vdW-DF2 made the structures and vibrations, from starts that learned potentials proposed, and r²SCAN+rVV10, optB88-vdW and RPBE are single points on those structures. optB88-vdW is close kin to rev-vdW-DF2, so their agreement shows little, and RPBE has no dispersion, so it binds large fragments too weakly. A star marks what is adsorbed. Each fragment is alone in its cell on a clean face, where a film that grows is crowded and rough. Energies are electronic, with no zero-point energy unless they say so. Against 9 binding energies of H, O and small molecules on Ru, Rh and Ir, derived from measurements, the mean absolute error was 0.33 eV (29% of the mean size) in rev-vdW-DF2, 0.49 (43%) in r²SCAN+rVV10, 0.33 (29%) in optB88-vdW and 0.29 (25%) in RPBE. In rev-vdW-DF2, all of them were too strong. RPBE's error is mostly that of NH₃ and two alkanes, which it binds too weakly or not at all. In rev-vdW-DF2, 7 differences between them of over 0.2 eV (0.61 on average) were 25% off, and 100% had the right sign. So rev-vdW-DF2 missed our pass mark (0.2 eV and 25%, with differences under 50% off and 85% right in sign). Trends between faces are barely tested. No measured case had a halogen, a precursor or a large ligand, or was on Mo or a compound."], "members": [{"member": "CoAl(110)", "rev-vdW-DF2": -0.32, "r²SCAN+rVV10": -0.46, "optB88-vdW": -0.22, "RPBE": -0.15}, {"member": "CoSi(100)", "rev-vdW-DF2": 0.55, "r²SCAN+rVV10": 0.58, "optB88-vdW": 0.54, "RPBE": 0.65}, {"member": "IrAl(110)", "rev-vdW-DF2": 0.08, "r²SCAN+rVV10": 0.08, "optB88-vdW": 0.1, "RPBE": 0.25}, {"member": "Mo(321)", "rev-vdW-DF2": -0.21, "r²SCAN+rVV10": -0.27, "optB88-vdW": -0.18, "RPBE": -0.12}, {"member": "NiAl(100)", "rev-vdW-DF2": -0.02, "r²SCAN+rVV10": -0.12, "optB88-vdW": -0.03, "RPBE": 0.13}, {"member": "ScSi(010)", "rev-vdW-DF2": 0.14, "r²SCAN+rVV10": 0.13, "optB88-vdW": 0.1, "RPBE": 0.28}], "agreement": {"margin": 0.05, "all methods but RPBE": {"on_each_member's_sign": {"agree": 5, "disagree": 0, "too_close_to_tell": 1}, "on_each_pair's_order": {"agree": 13, "disagree": 0, "too_close_to_tell": 2}}, "all methods": {"on_each_member's_sign": {"agree": 5, "disagree": 1}, "on_each_pair's_order": {"agree": 13, "disagree": 0, "too_close_to_tell": 2}}, "r²SCAN+rVV10 against rev-vdW-DF2": {"on_each_member's_sign": {"agree": 5, "disagree": 0, "too_close_to_tell": 1}, "on_each_pair's_order": {"agree": 14, "disagree": 0, "too_close_to_tell": 1}, "mean_difference": -0.0467, "mean_absolute_difference_as_percent_of_the_mean_size": 25.8, "mean_absolute_difference_in_changes_between_members_as_percent_of_their_mean_size": 21.8}, "optB88-vdW against rev-vdW-DF2": {"on_each_member's_sign": {"agree": 5, "disagree": 0, "too_close_to_tell": 1}, "on_each_pair's_order": {"agree": 13, "disagree": 0, "too_close_to_tell": 2}, "mean_difference": 0.015, "mean_absolute_difference_as_percent_of_the_mean_size": 15.9, "mean_absolute_difference_in_changes_between_members_as_percent_of_their_mean_size": 15.5}, "RPBE against rev-vdW-DF2": {"on_each_member's_sign": {"agree": 5, "disagree": 0, "too_close_to_tell": 1}, "on_each_pair's_order": {"agree": 13, "disagree": 0, "too_close_to_tell": 2}, "mean_difference": 0.137, "mean_absolute_difference_as_percent_of_the_mean_size": 62.1, "mean_absolute_difference_in_changes_between_members_as_percent_of_their_mean_size": 11.3}}}, {"quantity": "the barrier, as the rise from the reactants to the highest of them, the top and the products, in eV", "methods_and_checks": ["Plane-wave PAW DFT. rev-vdW-DF2 made the structures and vibrations, from starts that learned potentials proposed, and r²SCAN+rVV10, optB88-vdW and RPBE are single points on those structures. optB88-vdW is close kin to rev-vdW-DF2, so their agreement shows little, and RPBE has no dispersion, so it binds large fragments too weakly. A star marks what is adsorbed. Each fragment is alone in its cell on a clean face, where a film that grows is crowded and rough. Energies are electronic, with no zero-point energy unless they say so. Against 15 barriers of small molecules on Ru, Rh, Ir and NiAl, derived from measurements (three are those of functionals that match molecular beams, one of them RPBE), the mean absolute error was 0.41 eV (46% of the mean size) in rev-vdW-DF2, 0.50 (55%) in r²SCAN+rVV10, 0.35 (39%) in optB88-vdW and 0.16 (18%) in RPBE. On average rev-vdW-DF2 put the 7 from the gas 0.56 eV (77%) too low, the 5 splittings on the surface 0.29 eV (31%) too low and the 3 recombinations 0.28 eV (22%) too high. In rev-vdW-DF2, 29 differences between them of over 0.2 eV (0.87 on average) were 58% off, and 86% had the right sign. So rev-vdW-DF2 missed our pass mark (0.2 eV and 25%, with differences under 50% off and 85% right in sign). RPBE met it. Trends between faces are barely tested. No measured case had a halogen, a precursor or a large ligand, or was on Mo or a silicide."], "members": [{"member": "CoAl(110)", "rev-vdW-DF2": 0.72, "r²SCAN+rVV10": 0.74, "optB88-vdW": 0.86, "RPBE": 0.93}, {"member": "CoSi(100)", "rev-vdW-DF2": 0.9, "r²SCAN+rVV10": 0.93, "optB88-vdW": 0.93, "RPBE": 1.03}, {"member": "IrAl(110)", "rev-vdW-DF2": 0.88, "r²SCAN+rVV10": 0.93, "optB88-vdW": 0.94, "RPBE": 1.06}, {"member": "Mo(321)", "rev-vdW-DF2": 0.44, "r²SCAN+rVV10": 0.44, "optB88-vdW": 0.5, "RPBE": 0.53}, {"member": "NiAl(100)", "rev-vdW-DF2": 0.89, "r²SCAN+rVV10": 0.88, "optB88-vdW": 0.9, "RPBE": 1.02}, {"member": "ScSi(010)", "rev-vdW-DF2": 0.79, "r²SCAN+rVV10": 0.84, "optB88-vdW": 0.8, "RPBE": 0.98}], "agreement": {"margin": 0.05, "all methods but RPBE": {"on_each_member's_sign": {"agree": 6, "disagree": 0}, "on_each_pair's_order": {"agree": 9, "disagree": 1, "too_close_to_tell": 5}}, "all methods": {"on_each_member's_sign": {"agree": 6, "disagree": 0}, "on_each_pair's_order": {"agree": 8, "disagree": 1, "too_close_to_tell": 6}}, "r²SCAN+rVV10 against rev-vdW-DF2": {"on_each_member's_sign": {"agree": 6, "disagree": 0}, "on_each_pair's_order": {"agree": 11, "disagree": 0, "too_close_to_tell": 4}, "mean_difference": 0.0233, "mean_absolute_difference_as_percent_of_the_mean_size": 3.5, "mean_absolute_difference_in_changes_between_members_as_percent_of_their_mean_size": 15.9}, "optB88-vdW against rev-vdW-DF2": {"on_each_member's_sign": {"agree": 6, "disagree": 0}, "on_each_pair's_order": {"agree": 10, "disagree": 1, "too_close_to_tell": 4}, "mean_difference": 0.0517, "mean_absolute_difference_as_percent_of_the_mean_size": 6.7, "mean_absolute_difference_in_changes_between_members_as_percent_of_their_mean_size": 28.6}, "RPBE against rev-vdW-DF2": {"on_each_member's_sign": {"agree": 6, "disagree": 0}, "on_each_pair's_order": {"agree": 9, "disagree": 0, "too_close_to_tell": 6}, "mean_difference": 0.155, "mean_absolute_difference_as_percent_of_the_mean_size": 20.1, "mean_absolute_difference_in_changes_between_members_as_percent_of_their_mean_size": 28.6}}}]}